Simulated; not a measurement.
{"formula": "Sr4Fe3IrO12", "space_group": "P4/m", "property": "effective masses", "method": {"name": "r²SCAN+U without spin–orbit coupling or phonons, as the bare bands' conductivity masses, averaged over each edge's carriers at 300 K", "program": "The DFT code and BoltzTraP2 26.3.1", "known_error": "We have no test on magnets, whose masses depend strongly on the functional and the U."}, "notes": ["A carrier's mass is the harmonic mean over directions.", "The distance to the next band is the least at one k-point, among the states within 0.1 eV of the edge.", "A density-of-states mass is that of one band with both spins which would hold as many carriers.", "Spin–orbit coupling on its heavy atoms can change the masses markedly.", "The moments are held in their order, which a real crystal may have lost at 300 K. Another order, even of nearly the same energy, can halve or double a heavy mass.", "The calculated cell is nearly 2 copies of a smaller one. That folds the bands, so the next band can be the same one, brought from another wavevector.", "These masses can depend strongly on the U, and with the same U two codes differed by a quarter in one of our tests. Real carriers in such a crystal may hop as small polarons, which are left out.", "The remaining notes are on the crystal's structure and ground state.", "The magnetic orders were compared without spin–orbit coupling, which is strong on Ir, and can change which is lowest.", "r²SCAN+U can choose the wrong magnetic order, or give one to a crystal that really has none."], "caution": "Some of these results are doubtful; see the notes after them.", "values": {"electron_mass_mₑ": 0.91, "electron_masses_by_direction_mₑ": {"in the ab plane": 2.1, "along c": 0.43}, "electron_density_of_states_mass_mₑ": 0.93, "effective_density_of_conduction_states_at_300_K_per_cm3": 2.3e+19, "distance_to_the_next_conduction_band_of_its_spin_eV": 1.68, "distance_to_the_conduction_bottom_of_the_other_spin_eV": 0.14, "hole_mass_mₑ": 0.82, "hole_masses_by_direction_mₑ": {"in the ab plane": 1.3, "along c": 0.48}, "hole_density_of_states_mass_mₑ": 1.1, "effective_density_of_valence_states_at_300_K_per_cm3": 3e+19, "distance_to_the_next_valence_band_of_its_spin_eV": 0.08, "distance_to_the_valence_top_of_the_other_spin_eV": 0.22}, "structure": {"cell": {"a": 5.465, "c": 8.012}, "sites": [["Sr", "4i", 0, 0.5, 0.2353], ["Fe", "1a", 0, 0, 0], ["Fe", "1b", 0, 0, 0.5], ["Fe", "1c", 0.5, 0.5, 0], ["Ir", "1d", 0.5, 0.5, 0.5], ["O", "2g", 0, 0, 0.2491], ["O", "2h", 0.5, 0.5, 0.2609], ["O", "4j", 0.2504, 0.2654, 0], ["O", "4k", 0.2029, 0.69, 0.5]], "relaxed_in": "r²SCAN+U (U = 2.5 eV on Fe)", "starting_structure": "a guess, made by putting other elements into another crystal's structure, and relaxing or resizing it with learned potentials"}, "ground_state": {"method": "r²SCAN+U", "program": "dft", "energy_above_hull_meV_per_atom": 0, "magnetic_order": "ferrimagnetic"}, "notes_on_the_results": {"notes": ["The gap of these bands, 0.42 eV, is well under HSE06's, 1.16, but HSE06 can overstate the gaps of such compounds, so either may be the nearer.", "The real crystal may be a metal, without these band edges.", "The remaining notes are on the crystal's structure and ground state.", "The crystal has moments on Ir, which has no U, and in our tests on such compounds the gap in r²SCAN+U was typically a third of HSE06's."]}, "run_times": {"this_property": ["r²SCAN+U single point with band energies, 6 runs (20 atoms, 192 k-points, spin-polarised): from 17 s (bands at 40 k-points) to 49 s (bands at 320 k-points) on 16 vCPUs (AMD EPYC), summing to 3.5 min.", "BoltzTraP2, band interpolation and Boltzmann transport (20 atoms, 10 bands, 772 irreducible k-points): 19 s on 4 vCPUs (AMD EPYC).", "Together these used 57 vCPU-minutes."]}}